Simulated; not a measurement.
{"formula": "Na4La3CeS8", "space_group": "R-3m", "property": "band gap", "method": {"name": "HSE06, without phonons or spin–orbit coupling", "program": "dft", "known_error": "We have no test on such magnets, and in our tests on 44 magnetic insulators of 3d metals HSE06 missed the measured gap by 0.7 eV on average."}, "notes": ["Whether the gap is direct is left open, since the calculated cell is nearly 4 copies of a smaller one, whose bands it folds together.", "The remaining notes are on the crystal's structure and ground state.", "r²SCAN leaves the 4f electron of trivalent Ce at the Fermi level, which can make an insulator a metal. A partly filled 4f shell has several states in r²SCAN, and a calculation can end in one that is up to 0.1 eV per atom above the lowest.", "r²SCAN+rVV10 can choose the wrong magnetic order, or give one to a crystal that really has none."], "caution": "The crystal's structure or ground state is in some doubt; see the notes after the results.", "structure": {"cell": {"a": 8.39, "c": 19.649}, "sites": [["Na", "3a", 0, 0, 0], ["Na", "9e", 0.5, 0, 0], ["La", "9d", 0.5, 0, 0.5], ["Ce", "3b", 0, 0, 0.5], ["S", "6c", 0, 0, 0.2465], ["S", "18h", 0.1654, 0.8346, 0.5795]], "relaxed_in": "r²SCAN+rVV10", "starting_structure": "a calculated one from the Alexandria database"}, "values": {"band_gap_eV": 2.94, "gap_type": null, "least_direct_gap_eV": null}, "ground_state": {"method": "r²SCAN+rVV10", "program": "dft", "energy_above_hull_meV_per_atom": 0, "band_gap_eV": 0.84, "magnetic_order": "ferromagnetic", "kind_of_order_is_decided_in_this_method": false}, "notes_on_the_results": {"notes": ["The remaining notes are on the crystal's structure and ground state.", "The magnetic order is undecided, since the lowest states are too close to rank with confidence. The spins lie 8.1 Å or more apart and hardly couple, so they would be paramagnetic at all but the lowest temperatures."]}, "run_times": {"this_property": ["HSE06 single point with band energies (16 atoms, 3×3×3 k-mesh, bands at 4 k-points, spin-polarised): 4.7 min on 16 vCPUs (Intel Xeon)."]}}